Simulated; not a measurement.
{"formula": "B0.923In0.077P", "space_group": "F-43m", "property": "random alloy", "of": {"alloy": "B1-xInxP", "x": 0.077}, "method": {"name": "r²SCAN on a special quasirandom cell of 130 atoms, at 0 K and without the entropy of mixing; the gap is HSE06's without spin–orbit coupling, self-consistent on one k-point, plus what a dense mesh adds in the end members, and with degenerate band edges averaged", "program": "The DFT code, and icet 4.0 for the arrangement", "known_error": "In our tests on 14 alloys of tetrahedral semiconductors, the gap (with spin–orbit coupling, where that was calculated) was on average 0.2 eV narrower than the measured one (mostly at low temperature); and outside the nitrides the bowing was on average 0.1 eV off, and usually too small."}, "notes": ["In our tests two codes' mixing energies differed by up to 1.3 meV per atom, which here would be 0.04 eV in the interaction parameter.", "The distances are means over each shared site's 4 nearest atoms.", "Our list of phases has no other structure of this formula, so none was compared.", "Coordinates of k are in the reciprocal axes of the conventional cell."], "caution": "Some of these results are doubtful; see the notes after them.", "structure": {"cell": {"a": 4.645}, "sites": [[{"B": 0.923, "In": 0.077}, "4a", 0, 0, 0], ["P", "4c", 0.25, 0.25, 0.25]], "relaxed_in": "r²SCAN", "starting_structure": "one between the relaxed BP and InP, both begun in the structure of BP, which is a measured one from the Crystallography Open Database"}, "values": {"band_gap_eV": 1.79, "band_gap_with_spin_orbit_eV": 1.78, "gap_type": "indirect", "valence_top_at": "Γ", "conduction_bottom_at": "near k = (0.83, 0, 0)", "bowing_at_this_x_eV": 2.93, "end_members_gaps_in_this_structure_eV": {"BP": 1.96, "InP": 1.35}, "mixing_energy_meV_per_atom": 135.6, "interaction_parameter_eV_per_shared_site": 3.82, "formation_energy_eV_per_atom": -0.341, "density_g_per_cm3": 3.3, "volume_Å3_per_atom": 12.53, "volume_above_vegards_law_percent": 0.2, "mean_nearest_neighbour_distances_Å": {"B–P": 1.99, "In–P": 2.36}}, "ground_state": {"method": "r²SCAN", "program": "dft", "energy_above_hull_meV_per_atom": 136}, "notes_on_the_results": {"notes": ["The valence top is the mean of levels that lie up to 0.21 eV apart in this cell.", "The bowing is of the gap from Γ to near k = (0.83, 0, 0), which is 1.96 eV in BP and 2.48 in InP.", "The structure is the supercell's average, in BP's symmetry, and the atoms lie up to 0.53 Å from its sites. A learned potential took the relaxation's first steps, and DFT finished it.", "The formation energy is relative to α-rhombohedral B, tetragonal In and black P (measured enthalpies start from red P or else from white P, which lies higher)."]}, "run_times": {"this_property": ["r²SCAN single point, 6 runs (2 atoms): from 1 s (12×12×12 k-mesh) to 8 s (520 k-points) on 4 vCPUs, summing to 18 s.", "r²SCAN relaxation, 2 runs (2 atoms): 2 s (7×7×7 k-mesh, 4 steps) and 2 s (6×6×6 k-mesh, 3 steps) on 4 vCPUs.", "r²SCAN relaxation (130 atoms, 2×2×2 k-mesh, 5 steps): 2.9 min on 16 vCPUs (AMD EPYC).", "r²SCAN single point with band energies, 6 runs (2 atoms): from 1 s (7×7×7 k-mesh, bands at 97 k-points) to 4 s (65 k-points, bands at 4 k-points) on 4 vCPUs, summing to 12 s.", "r²SCAN single point with band energies (130 atoms, 1 k-point, bands at 16 k-points): 3.8 min on 16 vCPUs (Intel Xeon).", "The learned potential PET-MAD, first guess at the structure, which DFT may not use (2 atoms): 10 s on 4 vCPUs (Intel Xeon).", "The learned potential PET-MAD, relaxations of the shaken end members, with the choice of their supercell (130 atoms): 49 s on 4 vCPUs (Intel Xeon).", "HSE06 single point with band energies, 4 runs (2 atoms, bands at 4 k-points): from 6 s (9×9×9 k-mesh) to 18 s (65 k-points) on 16 vCPUs, summing to 44 s.", "icet and the learned potential PET-MAD, search for a special quasirandom structure, and its relaxation to start DFT from (130 atoms): 65 s on 4 vCPUs (AMD EPYC).", "r²SCAN+SOC single point with band energies, 2 runs (2 atoms, 65 k-points, bands at 4 k-points): 6 to 13 s each on 4 vCPUs (AMD EPYC).", "HSE06 single point with unfolded bands (130 atoms, 1 k-point, bands at 3 k-points): 5.3 min on 16 vCPUs (AMD EPYC).", "Together these used 3.6 vCPU-hours.", "Its runs, timed or not, include those on its pure end members."]}}